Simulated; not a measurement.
{"formula": "Fe3Al", "space_group": "Fm-3m", "property": "the elastic constants, and the bulk, shear and Young's moduli, in a hybrid", "method": {"name": "small strains in a hybrid, starting from the crystal as relaxed in r²SCAN0", "program": "dft", "run_in": "r²SCAN0", "in_general": "The crystal is strained slightly along each independent direction, in the hybrid that relaxed it and its own magnetic order. Each cell's atoms are relaxed on a coarse k-mesh, and r²SCAN's change of stress on a fine one corrects for that, except in a magnetic or correlated insulator, or where a strain nearly closes r²SCAN's gap. The moduli are Hill's means at 0 K. The DFT code relaxes the crystal and each strained cell's atoms, and gives the stresses. Our own scripts combine them and fit the constants.", "caveats": ["Those differ slightly, which adds to the error of any difference between the runs, and can by itself fail a check."]}, "caution": "Some of these results are doubtful; see the notes after them.", "structure": {"cell": {"a": 5.896}, "sites": [["Fe", "4a", 0, 0, 0], ["Fe", "8c", 0.25, 0.25, 0.25], ["Al", "4b", 0.5, 0.5, 0.5]], "relaxed_in": "r²SCAN0", "starting_structure": "a calculated one from the Materials Project"}, "values": {"bulk_modulus_in_GPa": null, "shear_modulus_in_GPa": null, "Young's_modulus_in_GPa": null}, "notes_on_the_results": {"notes": ["There are no reliable elastic constants in r²SCAN0. A strained cell lies 3.1 meV per atom lower than it would if its stress were linear in the strain, so the stresses give no reliable elastic constants. That can happen where a strain lets an open shell's orbitals or spins settle into another state, or where the crystal is near an instability.", "A linear fit to the stresses all the same gives, in GPa, C₁₁ = −9.9, C₁₂ = 187, C₄₄ = 42.7 (atoms relaxed under strains of about 2%). By those the crystal would be mechanically unstable. These numbers may be far off, and don't count as results."]}, "run_times": {"this_calculation": ["r²SCAN relaxation in a fixed cell for the elastic constants, 3 runs (4 atoms, 18×18×18 k-mesh, spin-polarised): from 16 s (1 step) to 95 s (3 steps) on 16 vCPUs (AMD EPYC), summing to 2.9 min.", "r²SCAN0 relaxation in a fixed cell for the elastic constants, 3 runs (4 atoms, 432 k-points, spin-polarised): from 1.8 min (1 step) to 12 min (6 steps) on 16 vCPUs, summing to 18 min.", "r²SCAN single point for the elastic constants, 5 runs (4 atoms, spin-polarised): from 4 s (432 k-points) to 7 s (9×9×9 k-mesh) on 4 vCPUs (AMD EPYC), summing to 29 s.", "r²SCAN single point for the elastic constants (4 atoms, 18×18×18 k-mesh, spin-polarised): 20 s on 4 vCPUs (AMD EPYC).", "r²SCAN single point for the elastic constants, 2 runs (4 atoms, 18×18×18 k-mesh, spin-polarised): 42 to 43 s each on 16 vCPUs (Intel Xeon).", "r²SCAN0 single point for the elastic constants, 2 runs (4 atoms, 9×9×9 k-mesh, spin-polarised): 3.0 to 5.2 min each on 16 vCPUs.", "Together these used 8.1 vCPU-hours."]}}